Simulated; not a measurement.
{"formula": "HfCo2SiB", "space_group": "I4mm", "property": "orbital make-up of the electronic states", "method": {"name": "r²SCAN, with Löwdin's projections of the states", "program": "our DFT code", "known_error": "In our tests on 61 crystals, our DFT code and VASP agreed within 0.05 eV on a centre and 1 point on a share nine times in ten, but another choice of orbitals often changes a share by 10 to 60% of itself, and typically moves a centre by 0.1 eV, or by 0.3 for an early metal's d and 0.7 for a metal's p."}, "notes": ["Our DFT code projects the states on free atoms' orbitals, made orthogonal by Löwdin's method, and our own script averages over energy, so counts and shares are approximate.", "A shell's centre is the mean energy of the middle 80% of its filled states, over all its element's atoms, and its marks are the means around their 10% and 90% points. Its count includes its share of the bonds, so a formally empty shell has one too.", "Energies are from the Fermi level, and states are counted down to −12 eV, or −17 for Hf 5d, Si 3p and B 2p. A shell may have gaps between its marks, so its centre is a mean and needn't be a level. Weight in a distant band can pull a mark far out, and the centre too.", "Densities of states are of both spins, and are converged to about 5%, except beside narrow peaks and in dips. Those at the Fermi level are averaged over about 0.1 eV, so beside a steep edge they take in its tail.", "The rest of the states lies in shells that aren't named, such as most elements' outer s, or in no orbital, as between the atoms. Most metals' empty p shells aren't projected on, so their neighbours' counts and shares take in part of that weight.", "These states are calculated without spin–orbit coupling, which would split Hf 5d.", "The remaining notes are on the crystal's structure and ground state.", "r²SCAN puts the magnetic metals Cr, Fe and Co too low in energy beside many of their compounds, so one that has been made can seem unstable, most of all where that element is among its competing phases."], "structure": {"cell": {"a": 3.581, "c": 8.963}, "sites": [["Hf", "2a", 0, 0, 0], ["Co", "4b", 0, 0.5, 0.2308], ["Si", "2a", 0, 0, 0.3762], ["B", "2a", 0, 0, 0.6147]], "relaxed_in": "r²SCAN", "starting_structure": "a calculated one from the Open Quantum Materials Database"}, "values": {"filled_shells": {"Hf 5d": {"electrons_per_atom": 3.1, "centre_eV": -3.41, "lower_mark_eV": -8.2, "upper_mark_eV": -0.7}, "Co 3d": {"electrons_per_atom": 7.9, "centre_eV": -2.3, "lower_mark_eV": -4.5, "upper_mark_eV": -0.9}, "Si 3p": {"electrons_per_atom": 2.9, "centre_eV": -4.45, "lower_mark_eV": -7.7, "upper_mark_eV": -1.6}, "B 2p": {"electrons_per_atom": 2.7, "centre_eV": -4.07, "lower_mark_eV": -7.2, "upper_mark_eV": -1.8}}, "states_at_the_fermi_level_per_eV_per_atom": 0.46, "mean_states_per_eV_per_atom_in_ranges_from_the_fermi_level": {"−1.5 to 0 eV": 0.84, "−0.3 to 0 eV": 0.44, "0 to 0.3 eV": 0.37, "0 to 1.5 eV": 0.52}, "shares_at_the_fermi_level_percent": {"Co 3d": 54, "Hf 5d": 26, "Si 3p": 8, "B 2p": 4, "the rest": 7}, "states_at_the_fermi_level_per_eV_per_atom_of_its_element": {"Hf 5d": 0.61, "Co 3d": 0.63, "Si 3p": 0.19, "B 2p": 0.1}}, "ground_state": {"method": "r²SCAN", "program": "our DFT code", "energy_above_hull_meV_per_atom": 68, "magnetic_order": "none"}, "notes_on_the_results": {"notes": ["Within 1.5 eV of the Fermi level the density of states, per eV and atom and averaged over about 0.1 eV, is highest (1.52) at the lower end of that range. Within 1.5 eV of the Fermi level it is lowest (0.35) at +0.20 eV."]}, "run_times": {"this_property": ["Our DFT code, r²SCAN single point with density of states (5 atoms, 11×11×11 k-mesh, 20×20×20 k-mesh for the density of states): 43 s on 4 vCPUs (AMD EPYC)."]}}